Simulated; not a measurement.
{"fragment": "CHCHCCH", "formula": "C4H3", "face": "hexagonal MoSi₂(10-11)", "about": "Part of a network of reactions for the thermal atomic layer deposition of MoSi2 on itself. The slab was cut from the crystal at rev-vdW-DF2's lattice (a = 4.612, c = 6.600 Å), and is 6.8 Å thick, with its lowest 45% of atoms held and Si outermost. In rev-vdW-DF2 it had the lowest surface energy, by only 0.7%, of 24 endings of 6 low-index faces that aren't polar, each in its smallest cell, at chemical potentials midway between those of the film's equilibria with its two neighbouring solids. In rev-vdW-DF2's tests of this slab with Cl, CO and an adatom, a finer k-mesh than the energies' moved an energy of adsorption by up to 0.02 eV (1.5%), a wider cell (where the site was the same) by 0.02 eV (1.3%), and more held layers by 0.03 eV (2.0%), where the percentages are of those energies' mean size. The solid MoSi2 of a cycle's reactions is the usual form, against which this one's static energy is +0.028 eV an atom in rev-vdW-DF2. The film is taken to be this form of the crystal, though it may grow in another, or be amorphous.", "method": "Plane-wave PAW DFT. rev-vdW-DF2 made the structures and vibrations, from starts that learned potentials proposed, and r²SCAN+rVV10, optB88-vdW and RPBE are single points on those structures. optB88-vdW is close kin to rev-vdW-DF2, so their agreement shows little, and RPBE has no dispersion, so it binds large fragments too weakly. A star marks what is adsorbed. Each fragment is alone in its cell on a clean face, where a film that grows is crowded and rough. Energies are electronic, with no zero-point energy unless they say so. The slab is Mo18Si42, with its lowest 27 atoms held, in a cell of 1.07 nm² by 22.5 Å, with a dipole correction. Its k-mesh is 2×2 shifted for structures and 3×3 for energies, which are extrapolated from a Gaussian smearing of 0.2 eV. Each energy had a search for lower electronic states. rev-vdW-DF2's also tested for a magnet, and the other methods have spin only where it found one. Free molecules and solids were relaxed in rev-vdW-DF2 too, in cells and meshes of their own, and each method has one cutoff for them and the slab. Atoms count as bonded within 1.22 times the sum of their covalent radii plus 0.1 Å, and hollows of different stacking aren't told apart. Wavenumbers are with the slab held still, so by the reduced mass the stretch of a bond to one of its atoms is too low, by up to about half where that atom is much the lighter.", "search": "The learned potential PET-MAD relaxed 112 starts, which were made by docking it at random sites. It then tried 64 changes to the lowest. Another learned potential relaxed 144 more starts. DFT relaxed 5 of the proposed structures.", "known_errors": ["Against 9 binding energies of H, O and small molecules on Ru, Rh and Ir, derived from measurements, the mean absolute error was 0.33 eV (29% of the mean size) in rev-vdW-DF2, 0.49 (43%) in r²SCAN+rVV10, 0.33 (29%) in optB88-vdW and 0.29 (25%) in RPBE. In rev-vdW-DF2, all of them were too strong. RPBE's error is mostly that of NH₃ and two alkanes, which it binds too weakly or not at all. In rev-vdW-DF2, 7 differences between them of over 0.2 eV (0.61 on average) were 25% off, and 100% had the right sign. So rev-vdW-DF2 missed our pass mark (0.2 eV and 25%, with differences under 50% off and 85% right in sign). Trends between faces are barely tested. No measured case had a halogen, a precursor or a large ligand, or was on Mo or a compound.", "A random 75 early fragments were searched again, about three times as hard and from another seed. In rev-vdW-DF2 that found a state over 0.1 eV lower (3% of a mean formation energy) in 6 of them, by at most 0.8 eV. The larger ones among them had had about 50 to 65 starts on PET-MAD, where later ones have 112."], "first_starts_that_became_something_else_on_PET-MAD": {"CHCHCHC*": 1, "cyclo[C(CH)CHCH]*": 1}, "formation_energy_eV": {"reaction": "4 CH4(g) → CHCHCCH* + 6.5 H2(g)", "rev-vdW-DF2": 3.88, "r²SCAN+rVV10": 4.24, "optB88-vdW": 3.94, "RPBE": 5.27, "range": "1.39 eV, 32% of their mean size (0.36 eV without RPBE)", "signs": "agree"}, "in_rev-vdW-DF2": {"bonded": "C to 2 Si; C to 1 Mo and 1 Si (×2); C to 1 Mo", "bonds_to_the_slab_Å": {"C1–Si(s)": [1.88, 1.95], "C3–Si(s)": [1.92], "C3–Mo(s)": [2.42], "C4–Mo(s)": [2.4], "C6–Si(s)": [1.86], "C6–Mo(s)": [2.39]}, "own_bonds_Å": {"C1–H2": 1.1, "C1–C3": 1.5, "C3–C4": 1.41, "C4–H5": 1.1, "C4–C6": 1.4, "C6–H7": 1.1}, "bader_charge_e": -2.81, "bader_charges_e": {"C1": -1.23, "H2": 0.05, "C3": -0.76, "C4": -0.08, "H5": 0.04, "C6": -0.86, "H7": 0.04}, "work_function_eV": {"clean": 5.07, "with_it": 4.45}, "d_band_centre_of_the_bonded_atoms_when_clean_eV": -0.1, "largest_move_of_a_slab_atom_Å": 0.55, "wavenumbers_cm-1": "253 304 337 417 427 496 558 633 684 790 818 910 999 1070 1122 1249 1299 1439 2990 3013 3021", "poses_and_their_eV_above_it_on_the_structures_mesh": [["C to 2 Si; C to 1 Mo and 1 Si (×2); C to 1 Mo", 0.0], ["C to 1 Mo and 1 Si (×3); C to 1 Mo", 0.09], ["C to 1 Mo and 1 Si (×2); C to 2 Si", 0.12], ["C to 2 Si; C to 1 Mo and 1 Si (×2)", 0.23], ["C to 2 Si; C to 1 Mo and 1 Si (×2)", 0.33]], "structure_Å": "C1 0.00 0.00 1.09; H2 0.08 0.17 2.18; C3 -0.70 -1.25 0.66; C4 -0.27 -2.45 1.28; H5 0.50 -2.35 2.05; C6 -0.64 -3.73 0.84; H7 -0.12 -4.57 1.30; Si(s) -0.46 1.37 -0.12; Si(s) 1.54 -0.43 -0.03; Mo(s) 0.34 -2.62 -1.04; Si(s) -1.74 -0.99 -0.92; Si(s) -2.28 -4.14 0.07"}, "run_times": ["a search for a fragment's poses with the learned potential PET-MAD (67 atoms): 401 s on 16 vCPUs (AMD EPYC).", "relaxations with a learned potential, and not DFT (67 atoms): 21 s on one shared H100.", "rev-vdW-DF2 relaxation of a slab, 6 runs (60 to 67 atoms): 35 to 142 s each on 16 vCPUs (AMD EPYC, Intel Xeon).", "rev-vdW-DF2 single point on a slab, with a search for lower electronic states, 4 runs (60 to 67 atoms): 17 to 296 s each on 16 vCPUs (AMD EPYC, Intel Xeon).", "r²SCAN+rVV10 single point on a slab, with a search for lower electronic states, 2 runs (60 to 67 atoms): 61 to 95 s each on 16 vCPUs (AMD EPYC).", "optB88-vdW single point on a slab, with a search for lower electronic states, 2 runs (60 to 67 atoms): 30 to 101 s each on 16 vCPUs (AMD EPYC, Intel Xeon).", "RPBE single point on a slab, with a search for lower electronic states, 2 runs (60 to 67 atoms): 17 to 34 s each on 16 vCPUs (AMD EPYC, Intel Xeon).", "rev-vdW-DF2 force constants of an adsorbate by finite differences in the DFT code, 2 runs (67 atoms): 221 to 408 s each on 16 vCPUs (AMD EPYC, Intel Xeon)."]}